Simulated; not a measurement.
{"series": "The ions of RuClₙ(OH), in the gas", "what_changes": "the number of Cl ligands, n", "about": "These values are gathered from the members' own records, and the series may have further members that aren't given here. A pair of members is compared in the methods that have both. The methods disagree on it if two put it in opposite orders, each by more than any stated margin, and it's otherwise too close to tell if one is within that margin. Signs are counted likewise. A percentage is null where the mean size is within the margin. Agreement between methods doesn't show that they're right.", "quantities": [{"quantity": "the vertical ionisation energy, in eV", "methods_and_checks": ["Single points in PySCF, in a triple-zeta basis with diffuse functions (quadruple zeta for CCSD(T)), on ωB97X-D3(BJ) structures, with a shared spin–orbit shift and, unless the value is vertical, zero-point energy. A member may never have been made. The check that follows covers only the members that are marked as within it. On 24 measured vertical ionisation energies of transition metals' compounds (d⁰ and d¹⁰ halides and oxides, metallocenes and two carbonyls), ωB97M-V is off by a mean of 0.22 eV (2.3%), which passes the limit of 5% that was set beforehand, as do its trends."], "members": [{"member": "Ru(OH)", "ωB97M-V": 7.8, "PBE0-D3(BJ)": 7.73, "r²SCAN-D4": 7.71, "B2GP-PLYP-D3(BJ)": 7.72, "CCSD(T)": 7.67}, {"member": "RuCl(OH)", "ωB97M-V": 9.91, "PBE0-D3(BJ)": 9.6, "r²SCAN-D4": 9.38, "B2GP-PLYP-D3(BJ)": 9.67, "CCSD(T)": 9.66}, {"member": "RuCl2(OH)", "note": "The doublet of RuCl2(OH) lies too close to its quartet to be sure of its spin.", "ωB97M-V": 9.73, "PBE0-D3(BJ)": 9.42, "r²SCAN-D4": 9.16, "B2GP-PLYP-D3(BJ)": 9.32, "CCSD(T)": 9.48}, {"member": "RuCl3(OH)", "ωB97M-V": 9.76, "PBE0-D3(BJ)": 9.41, "r²SCAN-D4": 9.04, "B2GP-PLYP-D3(BJ)": 9.22, "CCSD(T)": 9.46}], "agreement": {"margin": 0.05, "all methods": {"on_each_member's_sign": {"agree": 4, "disagree": 0}, "on_each_pair's_order": {"agree": 5, "disagree": 0, "too_close_to_tell": 1}}, "PBE0-D3(BJ) against ωB97M-V": {"on_each_member's_sign": {"agree": 4, "disagree": 0}, "on_each_pair's_order": {"agree": 5, "disagree": 0, "too_close_to_tell": 1}, "mean_difference": -0.26, "mean_absolute_difference_as_percent_of_the_mean_size": 2.8, "mean_absolute_difference_in_changes_between_members_as_percent_of_their_mean_size": 13.2}, "r²SCAN-D4 against ωB97M-V": {"on_each_member's_sign": {"agree": 4, "disagree": 0}, "on_each_pair's_order": {"agree": 5, "disagree": 0, "too_close_to_tell": 1}, "mean_difference": -0.478, "mean_absolute_difference_as_percent_of_the_mean_size": 5.1, "mean_absolute_difference_in_changes_between_members_as_percent_of_their_mean_size": 30.3}, "B2GP-PLYP-D3(BJ) against ωB97M-V": {"on_each_member's_sign": {"agree": 4, "disagree": 0}, "on_each_pair's_order": {"agree": 5, "disagree": 0, "too_close_to_tell": 1}, "mean_difference": -0.317, "mean_absolute_difference_as_percent_of_the_mean_size": 3.4, "mean_absolute_difference_in_changes_between_members_as_percent_of_their_mean_size": 24.4}, "CCSD(T) against ωB97M-V": {"on_each_member's_sign": {"agree": 4, "disagree": 0}, "on_each_pair's_order": {"agree": 5, "disagree": 0, "too_close_to_tell": 1}, "mean_difference": -0.232, "mean_absolute_difference_as_percent_of_the_mean_size": 2.5, "mean_absolute_difference_in_changes_between_members_as_percent_of_their_mean_size": 8.0}}}, {"quantity": "the adiabatic ionisation energy, in eV", "methods_and_checks": ["Single points in PySCF, in a triple-zeta basis with diffuse functions (quadruple zeta for CCSD(T)), on ωB97X-D3(BJ) structures, with a shared spin–orbit shift and, unless the value is vertical, zero-point energy. A member may never have been made. Each ion has the lowest form that any start reached. Other isomers weren't searched for, and may lie lower. The check that follows covers only the members that are marked as within it. On 23 measured adiabatic ionisation energies of transition metals' compounds (small oxides, carbonyls, Cp compounds and three monofluorides), ωB97M-V is off by a mean of 0.22 eV (2.9%), which passes the limit of 5% that was set beforehand, as do its trends."], "members": [{"member": "Ru(OH)", "ωB97M-V": 7.68, "PBE0-D3(BJ)": 7.62, "r²SCAN-D4": 7.63, "B2GP-PLYP-D3(BJ)": 7.62, "CCSD(T)": 7.59}, {"member": "RuCl(OH)", "ωB97M-V": 9.18, "PBE0-D3(BJ)": 9.09, "r²SCAN-D4": 8.9, "B2GP-PLYP-D3(BJ)": 9.11, "CCSD(T)": 9.24}, {"member": "RuCl2(OH)", "note": "The doublet of RuCl2(OH) lies too close to its quartet to be sure of its spin.", "ωB97M-V": 9.28, "PBE0-D3(BJ)": 9.09, "r²SCAN-D4": 8.85, "B2GP-PLYP-D3(BJ)": 8.91, "CCSD(T)": 9.12}, {"member": "RuCl3(OH)", "ωB97M-V": 9.63, "PBE0-D3(BJ)": 9.28, "r²SCAN-D4": 8.97, "B2GP-PLYP-D3(BJ)": 9.17, "CCSD(T)": 9.43}], "agreement": {"margin": 0.05, "all methods": {"on_each_member's_sign": {"agree": 4, "disagree": 0}, "on_each_pair's_order": {"agree": 5, "disagree": 1}}, "PBE0-D3(BJ) against ωB97M-V": {"on_each_member's_sign": {"agree": 4, "disagree": 0}, "on_each_pair's_order": {"agree": 5, "disagree": 0, "too_close_to_tell": 1}, "mean_difference": -0.173, "mean_absolute_difference_as_percent_of_the_mean_size": 1.9, "mean_absolute_difference_in_changes_between_members_as_percent_of_their_mean_size": 16.3}, "r²SCAN-D4 against ωB97M-V": {"on_each_member's_sign": {"agree": 4, "disagree": 0}, "on_each_pair's_order": {"agree": 5, "disagree": 0, "too_close_to_tell": 1}, "mean_difference": -0.355, "mean_absolute_difference_as_percent_of_the_mean_size": 4.0, "mean_absolute_difference_in_changes_between_members_as_percent_of_their_mean_size": 33.3}, "B2GP-PLYP-D3(BJ) against ωB97M-V": {"on_each_member's_sign": {"agree": 4, "disagree": 0}, "on_each_pair's_order": {"agree": 5, "disagree": 1}, "mean_difference": -0.24, "mean_absolute_difference_as_percent_of_the_mean_size": 2.7, "mean_absolute_difference_in_changes_between_members_as_percent_of_their_mean_size": 25.2}, "CCSD(T) against ωB97M-V": {"on_each_member's_sign": {"agree": 4, "disagree": 0}, "on_each_pair's_order": {"agree": 5, "disagree": 1}, "mean_difference": -0.0975, "mean_absolute_difference_as_percent_of_the_mean_size": 1.4, "mean_absolute_difference_in_changes_between_members_as_percent_of_their_mean_size": 14.3}}}, {"quantity": "the adiabatic electron affinity, in eV", "methods_and_checks": ["Single points in PySCF, in a triple-zeta basis with diffuse functions (quadruple zeta for CCSD(T)), on ωB97X-D3(BJ) structures, with a shared spin–orbit shift and, unless the value is vertical, zero-point energy. A member may never have been made. Each ion has the lowest form that any start reached. Other isomers weren't searched for, and may lie lower. The check that follows covers only the members that are marked as within it. On 36 measured adiabatic electron affinities of transition metals' compounds (mostly oxides and carbonyls, with only two halides), ωB97M-V is off by a mean of 0.20 eV (9.8%), which passes the limit of 12% that was set beforehand, as do its trends."], "members": [{"member": "Ru(OH)", "note": "ωB97M-V is 0.40 eV from CCSD(T) for this value, so the main value is unsure. The triplet of Ru(OH)⁻ lies too close to its quintet to be sure of its spin.", "ωB97M-V": 0.84, "PBE0-D3(BJ)": 0.9, "r²SCAN-D4": 1.05, "B2GP-PLYP-D3(BJ)": 0.99, "CCSD(T)": 1.24}, {"member": "RuCl(OH)", "ωB97M-V": 2.11, "PBE0-D3(BJ)": 1.89, "r²SCAN-D4": 1.93, "B2GP-PLYP-D3(BJ)": 2.09, "CCSD(T)": 2.11}, {"member": "RuCl2(OH)", "note": "The doublet of RuCl2(OH) lies too close to its quartet to be sure of its spin.", "ωB97M-V": 3.1, "PBE0-D3(BJ)": 2.85, "r²SCAN-D4": 2.68, "B2GP-PLYP-D3(BJ)": 2.99, "CCSD(T)": 3.12}, {"member": "RuCl3(OH)", "ωB97M-V": 3.96, "PBE0-D3(BJ)": 3.86, "r²SCAN-D4": 3.79, "B2GP-PLYP-D3(BJ)": 3.7, "CCSD(T)": 3.96}], "agreement": {"margin": 0.05, "all methods": {"on_each_member's_sign": {"agree": 4, "disagree": 0}, "on_each_pair's_order": {"agree": 6, "disagree": 0}}, "PBE0-D3(BJ) against ωB97M-V": {"on_each_member's_sign": {"agree": 4, "disagree": 0}, "on_each_pair's_order": {"agree": 6, "disagree": 0}, "mean_difference": -0.128, "mean_absolute_difference_as_percent_of_the_mean_size": 6.3, "mean_absolute_difference_in_changes_between_members_as_percent_of_their_mean_size": 10.1}, "r²SCAN-D4 against ωB97M-V": {"on_each_member's_sign": {"agree": 4, "disagree": 0}, "on_each_pair's_order": {"agree": 6, "disagree": 0}, "mean_difference": -0.14, "mean_absolute_difference_as_percent_of_the_mean_size": 9.8, "mean_absolute_difference_in_changes_between_members_as_percent_of_their_mean_size": 18.4}, "B2GP-PLYP-D3(BJ) against ωB97M-V": {"on_each_member's_sign": {"agree": 4, "disagree": 0}, "on_each_pair's_order": {"agree": 6, "disagree": 0}, "mean_difference": -0.06, "mean_absolute_difference_as_percent_of_the_mean_size": 5.4, "mean_absolute_difference_in_changes_between_members_as_percent_of_their_mean_size": 12.8}, "CCSD(T) against ωB97M-V": {"on_each_member's_sign": {"agree": 4, "disagree": 0}, "on_each_pair's_order": {"agree": 6, "disagree": 0}, "mean_difference": 0.105, "mean_absolute_difference_as_percent_of_the_mean_size": 4.2, "mean_absolute_difference_in_changes_between_members_as_percent_of_their_mean_size": 11.8}}}, {"quantity": "the peak of the total cross section for ionisation by electrons, in Å²", "methods_and_checks": ["The binary-encounter-Bethe (BEB) model, on PySCF's Hartree–Fock orbitals with its threshold moved to DFT's ionisation energy, or on G₀W₀'s levels from ωB97X-D3(BJ). Both have core potentials beyond Ne. On 1 measured peak cross section of a transition metal's compound, BEB on Hartree–Fock's levels is off by 0.30 Å² (2.0%), but that is too few to judge."], "members": [{"member": "Ru(OH)", "BEB on Hartree–Fock's levels": 8.3, "BEB on G₀W₀'s levels": 10.1}, {"member": "RuCl(OH)", "BEB on Hartree–Fock's levels": 9.54, "BEB on G₀W₀'s levels": 11.3}, {"member": "RuCl2(OH)", "note": "Hartree–Fock's electronic state is only partly like DFT's, so the sum on its levels is rougher than usual. The doublet of RuCl2(OH) lies too close to its quartet to be sure of its spin.", "BEB on Hartree–Fock's levels": 11.9, "BEB on G₀W₀'s levels": 14.3}, {"member": "RuCl3(OH)", "BEB on Hartree–Fock's levels": 14.6, "BEB on G₀W₀'s levels": 17.4}], "agreement": {"BEB on G₀W₀'s levels against BEB on Hartree–Fock's levels": {"on_each_member's_sign": {"agree": 4, "disagree": 0}, "on_each_pair's_order": {"agree": 6, "disagree": 0}, "mean_difference": 2.19, "mean_absolute_difference_as_percent_of_the_mean_size": 19.8, "mean_absolute_difference_in_changes_between_members_as_percent_of_their_mean_size": 17.5}}}, {"quantity": "the mean static electronic polarisability, in Å³", "methods_and_checks": ["ωB97M-V without its VV10 term, in PySCF, with all electrons in x2c-TZVPPall and diffuse functions. The polarisability is the electronic part alone, from the dipole in small static fields. The check that follows covers only the members that are marked as within it. On 16 measured polarisabilities (of hydrides, halides, three metallocenes and OsO4), ωB97M-V is off by a mean of 0.31 Å³ (3.6%), which passes the limit of 6% that was set beforehand, as do its trends."], "members": [{"member": "Ru(OH)", "ωB97M-V": 6.91}, {"member": "RuCl(OH)", "ωB97M-V": 8.26}, {"member": "RuCl2(OH)", "note": "The doublet of RuCl2(OH) lies too close to its quartet to be sure of its spin.", "ωB97M-V": 11.2}, {"member": "RuCl3(OH)", "ωB97M-V": 13.4}]}]}